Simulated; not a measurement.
{"formula": "RhPdPt", "space_group": "Pmmn", "property": "relaxed structure and formation energy", "method": {"name": "r²SCAN", "program": "dft", "known_error": "On alloys and other crystals with few anions or none in our tests, it missed measured formation enthalpies by 0.05 eV per atom and volumes by 1.5% on average. Its competing phases and elements may have used any of our builds. Put on one zero, their energies agreed within 0.13 meV per atom in nine of ten, but about one magnetic run in fifty ended in another state."}, "notes": ["A learned potential took the relaxation's first steps, and DFT finished it. No distortion of lower symmetry was looked for, except any that an order of spins or orbitals brings, so the crystal may be unstable against one.", "The values with spin–orbit coupling rest on a further run, with no atom moved. All the others leave it out.", "The hull is built from a list of measured and predicted phases of these elements, in the same method. Most of those were relaxed by a learned potential and then loosely by DFT, which in a few left the potential's cell as it was.", "In our tests the cohesive energies of 22 transition metals missed by 0.4 eV per atom on average, and a compound carries its elements' errors in proportion.", "The states at the Fermi level are averaged over about 0.1 eV.", "The formation energy is relative to fcc Rh, fcc Pd (ferromagnetic in r²SCAN, unlike the real metal; the moments lower that metal by about 10 meV per Pd atom) and fcc Pt.", "Our list of phases has no other structure of this formula, so none was compared."], "values": {"formation_energy_eV_per_atom": -0.018, "energy_above_hull_meV_per_atom": 12, "cohesive_energy_eV_per_atom": 5.09, "band_gap_eV": 0.0, "states_at_fermi_level_per_eV_per_atom": 1.57, "unenhanced_sommerfeld_coefficient_mJ_per_K2_per_mol_of_atoms": 3.71, "density_g_per_cm3": 15.32, "volume_Å3_per_atom": 14.61, "magnetic_order": "none", "formation_energy_with_spin_orbit_eV_per_atom": -0.023, "band_gap_with_spin_orbit_eV": 0.0, "states_at_fermi_level_with_spin_orbit_per_eV_per_atom": 1.49, "dimensions_of_bonding": 3, "is_polar": false, "nearest_neighbours_Å": {"Rh–Pt": 2.68, "Pd–Pd": 2.73}, "neighbours": {"Rh": "5 Pt (1 at 2.68 and 4 at 2.74 Å), 6 Rh (4 at 2.71 and 2 at 2.73 Å) and 1 Pd at 2.78 Å [cuboctahedron]", "Pd": "6 Pd (2 at 2.73 and 4 at 2.76 Å), 5 Pt (4 at 2.76 and 1 at 2.81 Å) and 1 Rh at 2.78 Å [cuboctahedron]", "Pt": "5 Rh (1 at 2.68 and 4 at 2.74 Å), 2 Pt at 2.73 Å and 5 Pd (4 at 2.76 and 1 at 2.81 Å) [cuboctahedron]"}, "lowest_mixture_of_other_formulas": [{"formula": "Pd5Pt3", "space_group": "R-3m", "share_of_atoms": 0.444, "formation_energy_eV_per_atom": -0.035, "structure_is_from": "Alexandria"}, {"formula": "Rh3Pt", "space_group": "I4/mmm", "share_of_atoms": 0.444, "formation_energy_eV_per_atom": -0.023, "structure_is_from": "the Materials Project"}, {"formula": "PdPt", "space_group": "R-3m", "share_of_atoms": 0.111, "formation_energy_eV_per_atom": -0.04, "structure_is_from": "the Materials Project"}], "energy_above_that_mixture_meV_per_atom": 12}, "structure": {"origin_choice": 2, "cell": {"a": 2.735, "b": 3.876, "c": 8.269}, "sites": [["Rh", "2a", 0.25, 0.25, 0.0791], ["Pd", "2a", 0.25, 0.25, 0.4148], ["Pt", "2a", 0.25, 0.25, 0.7551]], "relaxed_in": "r²SCAN", "before_relaxation": {"source": "a calculated one from the Alexandria database", "space_group": "Pmmn", "origin_choice": 2, "cell": {"a": 2.76, "b": 3.912, "c": 8.349}, "sites": [["Rh", "2a", 0.25, 0.25, 0.0794], ["Pd", "2a", 0.25, 0.25, 0.4147], ["Pt", "2a", 0.25, 0.25, 0.7548]]}}, "notes_on_the_results": {"notes": ["No lower state came from starting with parallel or opposed spins."]}, "run_times": {"relaxation_and_ground_state": ["The learned potential PET-MAD, first guess at the structure, which DFT may not use (6 atoms): 12 s on 4 vCPUs (Intel Xeon).", "r²SCAN single point, 16 runs: from 7 s (6 atoms, 480 k-points, light settings) to 47 s (12 atoms, 240 k-points, spin-polarised, light settings) on 4 vCPUs (AMD EPYC), summing to 6.0 min.", "r²SCAN single point, 3 runs (12 atoms, spin-polarised, light settings): from 15 s (240 k-points) to 21 s (288 k-points) on 16 vCPUs (AMD EPYC), summing to 52 s.", "r²SCAN relaxation (6 atoms, 420 k-points, 5 steps): 21 s on 4 vCPUs (AMD EPYC).", "r²SCAN single point with band energies (6 atoms, 480 k-points, bands at 422 k-points): 11 s on 16 vCPUs (AMD EPYC).", "r²SCAN single point with density of states (6 atoms, 216 k-points, 1,728-point k-mesh for the density of states): 18 s on 4 vCPUs (AMD EPYC).", "r²SCAN+SOC single point with density of states (6 atoms, 216 k-points, 1,728-point k-mesh for the density of states): 19 s on 16 vCPUs (AMD EPYC).", "Together these used 49 vCPU-minutes."]}}